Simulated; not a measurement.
{"step": "SiClF3* → SiClF2* + F*", "face": "hexagonal MoSi₂(10-11)", "about": "Part of a network of reactions for the thermal atomic layer deposition of MoSi2 on itself. The slab was cut from the crystal at rev-vdW-DF2's lattice (a = 4.612, c = 6.600 Å), and is 6.8 Å thick, with its lowest 45% of atoms held and Si outermost. In rev-vdW-DF2 it had the lowest surface energy, by only 0.7%, of 24 endings of 6 low-index faces that aren't polar, each in its smallest cell, at chemical potentials midway between those of the film's equilibria with its two neighbouring solids. In rev-vdW-DF2's tests of this slab with Cl, CO and an adatom, a finer k-mesh than the energies' moved an energy of adsorption by up to 0.02 eV (1.5%), a wider cell (where the site was the same) by 0.02 eV (1.3%), and more held layers by 0.03 eV (2.0%), where the percentages are of those energies' mean size. The solid MoSi2 of a cycle's reactions is the usual form, against which this one's static energy is +0.028 eV an atom in rev-vdW-DF2. The film is taken to be this form of the crystal, though it may grow in another, or be amorphous.", "method": "Plane-wave PAW DFT in our DFT code. rev-vdW-DF2 made the structures and vibrations, from starts that learned potentials proposed, and r²SCAN+rVV10, optB88-vdW and RPBE are single points on those structures. optB88-vdW is close kin to rev-vdW-DF2, so their agreement shows little, and RPBE has no dispersion, so it binds large fragments too weakly. A star marks what is adsorbed. Each fragment is alone in its cell on a clean face, where a film that grows is crowded and rough. Energies are electronic, with no zero-point energy unless they say so. The slab is Mo18Si42, with its lowest 27 atoms held, in a cell of 1.07 nm² by 25 Å, with a dipole correction. Its k-mesh is 2×2 shifted for structures and 3×3 for energies, which are extrapolated from a Gaussian smearing of 0.2 eV. Each energy had a search for lower electronic states. rev-vdW-DF2's also tested for a magnet, and the other methods have spin only where it found one. Wavenumbers are with the slab held still, so by the reduced mass the stretch of a bond to one of its atoms is too low, by up to about half where that atom is much the lighter. Reactants and products are each at their lowest found, and apart, from runs that aren't among those timed here. For a metal complex that any cycle doses, a whole silane, H2, O2, O3 and N2O, that is only among the forms in which it lands from the gas. Free molecules and solids were relaxed in rev-vdW-DF2 too, in cells and meshes of their own, and each method has one cutoff for them and the slab. Atoms count as bonded within 1.22 times the sum of their covalent radii plus 0.1 Å, and hollows of different stacking aren't told apart.", "search": "The learned potential PET-MAD began 18 scans and 40 guesses with the bonds half made, and refined the lowest, which it also tried at 24 other places. Another learned potential climbed from 32 copies of the lowest tops. DFT tried 4 of the lowest paths, and a lower one may exist. Moves between sites and conformers are taken to be faster than the step. One calculator jumped between all these structures, which is the likely cause of any warning on its trajectory's energy.", "known_errors": ["Against 15 barriers of small molecules on Ru, Rh, Ir and NiAl, derived from measurements (three are those of functionals that match molecular beams, one of them RPBE), the mean absolute error was 0.41 eV (46% of the mean size) in rev-vdW-DF2, 0.50 (55%) in r²SCAN+rVV10, 0.35 (39%) in optB88-vdW and 0.16 (18%) in RPBE. On average rev-vdW-DF2 put the 7 from the gas 0.56 eV (77%) too low, the 5 splittings on the surface 0.29 eV (31%) too low and the 3 recombinations 0.28 eV (22%) too high. In rev-vdW-DF2, 29 differences between them of over 0.2 eV (0.87 on average) were 58% off, and 86% had the right sign. So rev-vdW-DF2 missed our pass mark (0.2 eV and 25%, with differences under 50% off and 85% right in sign). RPBE met it. Trends between faces are barely tested. No measured case had a halogen, a precursor or a large ligand, or was on Mo or a silicide.", "A random 162 steps were searched again on PET-MAD alone, about three times as hard and from another seed. In rev-vdW-DF2 its top was over 0.1 eV lower (about 14% of a typical barrier) in 24, and that much higher in 11. Only 10 of the lower ones were converged saddles that lead to the products, and those were at most 0.5 eV lower.", "As a test of the program alone, VASP made r²SCAN+rVV10 single points on the same structures for 1099 steps of smaller fragments without spin. Its barriers differed from our DFT code's by a mean 0.004 eV (0.6% of their mean size), and by at most 0.03."], "outcome": "The top is a saddle that was converged on DFT's forces, with a negative curvature along its mode. DFT relaxations from its two sides gave the structures before and after it. Those could stop at 0.05 eV/Å, so either may be a shelf and no true minimum.", "top_above_the_reactants_eV": {"rev-vdW-DF2": 0.92, "r²SCAN+rVV10": 1.03, "optB88-vdW": 0.95, "RPBE": 1.15, "range": "0.23 eV, 23% of their mean size (0.11 eV without RPBE)"}, "top_above_the_free_molecule_eV": {"rev-vdW-DF2": 0.64, "r²SCAN+rVV10": 0.73, "optB88-vdW": 0.58, "RPBE": 1.28, "range": "0.70 eV, 87% of their mean size (0.15 eV without RPBE)", "signs": "agree"}, "reaction_energy_eV": {"rev-vdW-DF2": -0.32, "r²SCAN+rVV10": -0.3, "optB88-vdW": -0.26, "RPBE": 0.12, "range": "0.44 eV, 176% of their mean size (0.06 eV without RPBE)", "signs": "differ, but only by RPBE's"}, "rates": {"about": "By transition-state theory, at kT/h over the highest in free energy of the top and the two sides, with no tunnelling, diffusion or count of equivalent paths. Where two fragments meet, a constant is per site, and is to be multiplied by both coverages. The adsorbate's atoms vibrate harmonically on a rigid slab, with imaginary modes and those under 50 cm⁻¹ raised to that, which understates the entropy of what is loosely bound.", "°C": [200, 300, 400], "forward": {"rev-vdW-DF2_zero_point_change_to_the_top_eV": -0.04, "rev-vdW-DF2_prefactor_over_the_top_at_300_°C_per_s": "6.8e+11", "log10_rate_constant_per_s": {"rev-vdW-DF2": [2.4, 4.1, 5.2], "r²SCAN+rVV10": [1.2, 3.1, 4.4], "optB88-vdW": [2.1, 3.8, 5.0], "RPBE": [-0.1, 2.0, 3.5], "range": [2.5, 2.1, 1.7], "range_without_RPBE": [1.2, 1.0, 0.8]}}, "backward": {"rev-vdW-DF2_zero_point_change_to_the_top_eV": 0.0, "rev-vdW-DF2_prefactor_over_the_top_at_300_°C_per_s": "3.6e+12", "log10_rate_constant_per_s": {"rev-vdW-DF2": [-0.7, 1.6, 3.2], "r²SCAN+rVV10": [-1.7, 0.8, 2.6], "optB88-vdW": [-0.4, 1.9, 3.5], "RPBE": [1.5, 3.4, 4.8], "range": [3.2, 2.6, 2.2], "range_without_RPBE": [1.3, 1.1, 0.9]}}, "from_the_gas": {"about": "Of an ideal gas that is trapped at every collision, and then either leaves or takes this step, on 15 sites a nm².", "collisions_per_site_and_s_at_10_Pa": [7400.0, 6700.0, 6200.0], "log10_chance_per_collision": {"rev-vdW-DF2": [-10.9, -9.5, -8.5], "r²SCAN+rVV10": [-11.8, -10.2, -9.1], "optB88-vdW": [-10.2, -9.0, -8.1], "RPBE": [-17.6, -15.1, -13.3], "range": [7.4, 6.1, 5.2], "range_without_RPBE": [1.6, 1.2, 1.0]}}}, "in_rev-vdW-DF2": {"apart": {"SiClF3*": "no bond to the slab", "F*": "F to 1 Si", "SiClF2*": "Si to 1 Mo"}, "along_the_path": {"before": {"eV_against_the_top_on_the_structures_mesh": -0.91, "parting_Si2–F3_Å": 1.58, "bonded": "no bond to the slab"}, "top": {"eV_against_the_top_on_the_structures_mesh": 0.0, "parting_Si2–F3_Å": 1.73, "bonded": "Si to 1 Si; F to 1 Si"}, "after": {"eV_against_the_top_on_the_structures_mesh": -0.95, "parting_Si2–F3_Å": 2.85, "bonded": "Si to 1 Si; F to 1 Si"}}, "at_the_top": {"bonds_to_the_slab_Å": {"Si2–Si(s)": [2.56], "F3–Si(s)": [2.15]}, "own_bonds_Å": {"F1–Si2": 1.61, "Si2–F3": 1.73, "Si2–F4": 1.61, "Si2–Cl5": 2.11}, "bader_charge_e": -0.4, "bader_charges_e": {"F1": -0.85, "Si2": 2.88, "F3": -0.88, "F4": -0.83, "Cl5": -0.72}, "work_function_eV": {"clean": 5.07, "with_it": 5.96}, "largest_move_of_a_slab_atom_Å": 0.3, "wavenumbers_cm-1": "105i 21 28 50 89 105 178 199 296 317 376 448 567 809 858", "structure_Å": "F1 0.00 0.00 2.57; Si2 -0.76 -1.42 2.49; F3 0.33 -2.64 1.93; F4 -0.55 -1.94 4.00; Cl5 -2.86 -1.32 2.64; Si(s) -1.12 -1.03 -0.02; Si(s) 1.02 -2.97 -0.08"}}, "notes": ["SiClF3* is taken as it lands from the gas, with no full bond from its Si to the slab. A form with one may be much lower, and may be the one in which it lands on another face.", "In RPBE the reactant lies above the free molecule at this structure, so that method's rates here mean little."], "run_times": ["a search for a fragment's poses with the learned potential PET-MAD (65 atoms): 476 s on 16 vCPUs (AMD EPYC).", "a search for a step's saddles with the learned potential PET-MAD (65 atoms): 1,560 s on 16 vCPUs (Intel Xeon).", "rev-vdW-DF2 search for a saddle and its ends in our DFT code, with the learned potential PET-MAD choosing the steps, 2 runs (65 atoms): 325 to 539 s each on 16 vCPUs (AMD EPYC).", "rev-vdW-DF2 relaxation of a slab in our DFT code (60 atoms): 35 s on 16 vCPUs (Intel Xeon).", "rev-vdW-DF2 single point on a slab in our DFT code, with a search for lower electronic states, 3 runs (60 to 65 atoms): 21 to 169 s each on 16 vCPUs (AMD EPYC, Intel Xeon).", "r²SCAN+rVV10 single point on a slab in our DFT code, with a search for lower electronic states, 2 runs (60 to 65 atoms): 94 to 119 s each on 16 vCPUs (AMD EPYC, Intel Xeon).", "optB88-vdW single point on a slab in our DFT code, with a search for lower electronic states, 2 runs (60 to 65 atoms): 38 to 65 s each on 16 vCPUs (AMD EPYC, Intel Xeon).", "RPBE single point on a slab in our DFT code, with a search for lower electronic states, 2 runs (60 to 65 atoms): 26 to 33 s each on 16 vCPUs (AMD EPYC, Intel Xeon).", "searches for saddles and their ends with a learned potential, and not DFT (65 atoms): 27 s on one shared H100.", "rev-vdW-DF2 force constants of an adsorbate by finite differences in our DFT code (65 atoms): 246 s on 16 vCPUs (AMD EPYC)."]}